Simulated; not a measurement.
{"property": "hyperfine couplings of a paramagnetic defect, as ESR and ENDOR would see them", "host": "β-Ga₂O₃", "formula": "Ga2O3", "defect": "P on a site of O", "symbol": "P_O", "charge": 0, "spin_S": "1/2", "lies_on": "site 1 of O's 3 kinds (3 Ga at a mean 1.91 Å in the crystal)", "method": "Every coupling is calculated by DFT, and not measured, in the plane-wave PAW program VASP 6.6.1 (a patched build), with the tensors as in Szász, Hornos, Marsman and Gali (Phys. Rev. B 88, 075202). Each is under its method's name: the screened hybrid HSE06; DD-PBE0, an unscreened hybrid with a share of 1/ε∞ = 0.265 of exact exchange (with ε∞ from r²SCAN in our DFT code); the meta-GGA r²SCAN; or the GGA PBEsol. With less exact exchange a trapped carrier tends to spread further. The cell has 170 sites, on r²SCAN's lattice from our DFT code, with the Γ point alone, a cutoff of 405 eV and the PAW files Ga_d_GW, O and P_GW. The starting structure and the spin came from an earlier search over sites, shapes and spins, in r²SCAN and HSE06 in our DFT code. HSE06 relaxed it at that spin, aiming at forces under 0.05 eV/Å. Each method was then made self-consistent at that one structure and spin, from HSE06's orbitals. The contact term includes VASP's perturbative term for the core's polarisation at O, which VASP finds with a GGA's potential in every method. It leaves out the frozen core's polarisation at Ga and P. The calculation is scalar-relativistic, with no spin–orbit coupling, and so has no g shift and no orbital term. It has no vibrations either. Nuclear spins, moments and abundances are from EasySpin's table, after Stone (IAEA INDC(NDS)-0658 and 0650).", "lab_check": "For nuclei other than transition-metal guests' own, the method passed its check against 73 measured couplings of 45 centres: HSE06's median error in a coupling's size was 7%, with 65 within 30%. DD-PBE0's was 7%, r²SCAN's 10% and PBEsol's 19%. HSE06's median error in 16 measured quadrupole couplings' sizes was 8%, and 58 of 71 centres had the point group of their source's model. Signs weren't checked, and many of the measured values were read from abstracts or from others' tables. Another 8 measured centres have no finished calculation.", "known_error": "In tests in HSE06 on a few centres, the largest coupling of the atom with the most spin changed by up to 7% in a cell twice as large (5 centres, in SiC, AlN, Si₃N₄ and HfO₂), by up to 3% with a higher cutoff and finer grids (9 centres), and by under 1% when relaxed further (10). In the first two of those tests, weaker couplings changed by up to 11% and 6%. All of those were at the Γ point. For five more centres in smaller cells of InGaZnO₄, In₂O₃ and ZnO, three of them at a mean-value point, the higher cutoff and finer grids changed none by over 4%. In narrower gaps the spin reaches further, and the errors are larger: for Se⁺ in Si, in PBEsol, 512 sites on a mesh changed the nearest Si's coupling by about 20%, and a weaker one by over a factor of two. Each PAW file was tested on a few small radicals or free ions, against all-electron X2C in PySCF in the same functional, with the coupling's operator by our own code. Each isotope below has VASP's error in a for the worst test with s-like spin, and for the worst with pure p or d spin, whose a comes from polarisation alone, where there was such a test. Those errors are percentages of the all-electron HSE06 value, and a positive one lies on the side away from zero. With p or d spin, much of r²SCAN's and PBEsol's difference from HSE06 in a is this error in the core's treatment, so b and the atoms' spins compare the functionals more fairly. The field gradients weren't tested in that way. Quadrupole couplings of B, Zn, Ga, Ge and In may be somewhat off. Searching 47 defects again, with three times the random moves, found a state that was over 0.1 eV lower at 5 of their 154 stable charges (3%), all in oxides.", "definitions": "Couplings are for H = S·A·I, with the state's whole spin S, and include the sign of the isotope's magnetic moment. The isotropic part a is the contact term. The axial part b is half of the dipolar principal value of largest size, so an axial tensor has a + 2b along its axis and a − b across it. At g = 2, 28.0 MHz splits a line by 1 mT. Vzz is the electric field gradient's principal value of largest size, and η is |Vxx − Vyy|/|Vzz|. In the methods other than HSE06, b and Vzz are from the principal values whose axes lie nearest to HSE06's. An atom's spin is the net spin, in electrons, of all the space that is nearer to it than to any other atom, so a vacancy's is shared among its neighbours. The parts by angular momentum are those within its PAW sphere, which misses much of a diffuse orbital and can take in some of a neighbour's. Places are in Å from the defect's middle. They and the axes are in the Cartesian frame of the primitive cell below. A small v is a vacancy.", "notes": ["In the search this charge was never the lowest, at any Fermi level in the gap, so it would be seen only out of equilibrium, as after light or irradiation."], "structure_in_HSE06": {"in_words": "One P lies 0.35 Å from a 3-fold site of O, with 3 Ga at 2.20 to 2.28 Å and 2 O at 2.83 Å.", "atoms_as_element_x_y_z_spin": ["P 0.00 0.00 0.00 0.67", "Ga 0.90 0.00 2.00 0.01", "Ga 0.68 -1.67 -1.38 0.02", "Ga 0.68 1.66 -1.40 0.02"]}, "spin_on_all_atoms_by_element": {"HSE06": {"Ga": 0.08, "O": 0.26, "P": 0.67}, "DD-PBE0": {"Ga": 0.08, "O": 0.26, "P": 0.67}, "r²SCAN": {"Ga": 0.07, "O": 0.28, "P": 0.65}, "PBEsol": {"Ga": 0.08, "O": 0.32, "P": 0.6}}, "isotopes": {"³¹P": {"I": "1/2", "γ/2π_MHz/T": 17.251, "natural_abundance_percent": 100.0, "tests_on_radicals": {"with s-like spin": {"all_electron_a_in_HSE06_MHz": 1159, "VASP's_error_percent": {"HSE06": 2, "r²SCAN": -4, "PBEsol": 3}}, "with pure p spin": {"all_electron_a_in_HSE06_MHz": 131, "VASP's_error_percent": {"HSE06": 14, "r²SCAN": -21, "PBEsol": 31}}, "VASP's_error_in_b_in_HSE06_percent": -1}}, "⁶⁹Ga": {"I": "3/2", "γ/2π_MHz/T": 10.248, "Q_barn": 0.171, "natural_abundance_percent": 60.108, "tests_on_radicals": {"with s-like spin": {"all_electron_a_in_HSE06_MHz": 1783, "VASP's_error_percent": {"HSE06": -1, "r²SCAN": -3, "PBEsol": 0}}, "with pure p spin": {"all_electron_a_in_HSE06_MHz": -310, "VASP's_error_percent": {"HSE06": 22, "r²SCAN": 31, "PBEsol": 5}}, "VASP's_error_in_b_in_HSE06_percent": -2}}, "¹⁷O": {"I": "5/2", "γ/2π_MHz/T": -5.774, "Q_barn": -0.0256, "natural_abundance_percent": 0.038, "tests_on_radicals": {"with s-like spin": {"all_electron_a_in_HSE06_MHz": -275, "VASP's_error_percent": {"HSE06": 3, "r²SCAN": 15, "PBEsol": 6}}, "with pure p spin": {"all_electron_a_in_HSE06_MHz": -58.8, "VASP's_error_percent": {"HSE06": 5, "r²SCAN": 69, "PBEsol": 19}}, "VASP's_error_in_b_in_HSE06_percent": 2}}}, "about_the_shells": "No symmetry was imposed on the runs. The approximate point group has those of the crystal's operations that keep the nearby atoms within 0.07 Å (0.2 Å in a flexible network, if its bonds match), and the main spins and their couplings within 15%, in HSE06 or on a mesh if one was run. Spins and tensors are averaged over it, since the supercell and its k-point often have less symmetry than the defect. Where they split like nuclei by more than that, the group found is too low. A shell is the nuclei of one element that lie about as far from the defect's middle and whose principal values match within about 5% of the largest, by symmetry or by chance. Its values are their mean, and its place, neighbours and axis are those of one of them. Only the defect's own atoms, those with the most spin and the most strongly coupled are given, and none that lies nearly as close to the defect's image in the next cell. The values are for one frozen structure, whose spin can be gathered on fewer atoms than ESR finds. A real centre that hops or tunnels between like distortions shows their average, and one on another of the host's sites may differ.", "approximate_point_group": "Cs", "shells": [{"nucleus": "³¹P", "count": 1, "role": "the defect's own and the one with the most spin in HSE06", "place_Å": "0.00 0.00 0.00", "neighbours": "3 Ga at 2.20 to 2.28 Å", "spin_on_each_atom": {"HSE06": 0.666, "DD-PBE0": 0.669, "r²SCAN": 0.653, "PBEsol": 0.596}, "spin_in_its_sphere_in_HSE06": {"s": 0.024, "p": 0.378, "d": -0.001}, "isotropic_a_MHz": {"HSE06": 365, "DD-PBE0": 364, "r²SCAN": 446, "PBEsol": 344}, "axial_b_MHz": {"HSE06": 247, "DD-PBE0": 249, "r²SCAN": 241, "PBEsol": 224}, "principal_values_in_HSE06_MHz": [860, 118, 117], "axis_of_b_in_HSE06": "0.99 0.00 -0.14"}, {"nucleus": "⁶⁹Ga", "count": 1, "place_Å": "0.90 0.00 2.00", "from_the_nearest_atom_with_the_most_spin_Å": 2.2, "neighbours": "3 O at 1.83 to 1.84 Å and 1 P at 2.20 Å", "spin_on_each_atom": {"HSE06": 0.011, "DD-PBE0": 0.011, "r²SCAN": 0.008, "PBEsol": 0.011}, "spin_in_its_sphere_in_HSE06": {"s": -0.003, "p": -0.002, "d": 0.005}, "isotropic_a_MHz": {"HSE06": -54.5, "DD-PBE0": -54.2, "r²SCAN": -60.0, "PBEsol": -50.0}, "axial_b_MHz": {"HSE06": 4.25, "DD-PBE0": 4.29, "r²SCAN": 4.0, "PBEsol": 3.72}, "principal_values_in_HSE06_MHz": [-60.6, -56.9, -46.0], "axis_of_b_in_HSE06": "-0.41 0.00 0.91", "quadrupole_coupling_eQVzz/h_MHz": {"HSE06": 6.78, "DD-PBE0": 6.83, "r²SCAN": 6.91, "PBEsol": 6.33}, "η_in_HSE06": 0.17}, {"nucleus": "¹⁷O", "count": 2, "place_Å": "-2.12 -1.52 1.10", "from_the_nearest_atom_with_the_most_spin_Å": 2.83, "neighbours": "3 Ga at 1.85 to 1.95 Å", "spin_on_each_atom": {"HSE06": 0.057, "DD-PBE0": 0.057, "r²SCAN": 0.061, "PBEsol": 0.067}, "spin_in_its_sphere_in_HSE06": {"s": 0.004, "p": 0.042}, "isotropic_a_MHz": {"HSE06": -34.8, "DD-PBE0": -35.0, "r²SCAN": -36.9, "PBEsol": -31.6}, "core's_part_of_a_in_HSE06_MHz": 6.65, "axial_b_MHz": {"HSE06": -8.68, "DD-PBE0": -8.61, "r²SCAN": -9.4, "PBEsol": -9.82}, "principal_values_in_HSE06_MHz": [-52.1, -26.4, -25.8], "axis_of_b_in_HSE06": "0.71 0.50 -0.48", "quadrupole_coupling_eQVzz/h_MHz": {"HSE06": 5.29, "DD-PBE0": 5.3, "r²SCAN": 5.1, "PBEsol": 5.03}, "η_in_HSE06": 0.43}, {"nucleus": "⁶⁹Ga", "count": 2, "place_Å": "0.68 -1.67 -1.38", "from_the_nearest_atom_with_the_most_spin_Å": 2.27, "neighbours": "5 O at 1.95 to 2.18 Å and 1 P at 2.27 Å", "spin_on_each_atom": {"HSE06": 0.017, "DD-PBE0": 0.017, "r²SCAN": 0.015, "PBEsol": 0.018}, "spin_in_its_sphere_in_HSE06": {"s": 0.002, "p": 0.004, "d": 0.004}, "isotropic_a_MHz": {"HSE06": 29.8, "DD-PBE0": 29.7, "r²SCAN": 24.4, "PBEsol": 36.3}, "axial_b_MHz": {"HSE06": 5.68, "DD-PBE0": 5.72, "r²SCAN": 5.3, "PBEsol": 5.35}, "principal_values_in_HSE06_MHz": [41.1, 24.7, 23.5], "axis_of_b_in_HSE06": "0.14 0.83 0.55", "quadrupole_coupling_eQVzz/h_MHz": {"HSE06": -31.1, "DD-PBE0": -31.4, "r²SCAN": -30.8, "PBEsol": -29.1}, "η_in_HSE06": 0.24}, {"nucleus": "⁶⁹Ga", "count": 2, "place_Å": "-2.55 -1.54 -0.70", "from_the_nearest_atom_with_the_most_spin_Å": 3.06, "neighbours": "4 O at 1.84 to 1.87 Å", "spin_on_each_atom": {"HSE06": 0.01, "DD-PBE0": 0.01, "r²SCAN": 0.009, "PBEsol": 0.011}, "spin_in_its_sphere_in_HSE06": {"s": -0.002, "p": -0.002, "d": 0.002}, "isotropic_a_MHz": {"HSE06": -28.0, "DD-PBE0": -28.5, "r²SCAN": -29.9, "PBEsol": -18.7}, "axial_b_MHz": {"HSE06": 1.24, "DD-PBE0": 1.24, "r²SCAN": 1.1, "PBEsol": 1.35}, "principal_values_in_HSE06_MHz": [-29.6, -29.0, -25.6], "axis_of_b_in_HSE06": "0.57 0.81 0.13", "quadrupole_coupling_eQVzz/h_MHz": {"HSE06": 18.3, "DD-PBE0": 18.4, "r²SCAN": 18.1, "PBEsol": 18.1}, "η_in_HSE06": 0.44}, {"nucleus": "¹⁷O", "count": 2, "place_Å": "2.59 1.53 -0.96", "from_the_nearest_atom_with_the_most_spin_Å": 3.16, "neighbours": "3 Ga at 1.84 to 1.96 Å", "spin_on_each_atom": {"HSE06": 0.028, "DD-PBE0": 0.027, "r²SCAN": 0.029, "PBEsol": 0.031}, "spin_in_its_sphere_in_HSE06": {"s": 0.002, "p": 0.018}, "isotropic_a_MHz": {"HSE06": -18.2, "DD-PBE0": -18.3, "r²SCAN": -18.6, "PBEsol": -16.4}, "core's_part_of_a_in_HSE06_MHz": 2.83, "axial_b_MHz": {"HSE06": -3.92, "DD-PBE0": -3.9, "r²SCAN": -4.31, "PBEsol": -4.33}, "principal_values_in_HSE06_MHz": [-26.0, -14.3, -14.2], "axis_of_b_in_HSE06": "0.81 0.44 -0.38", "quadrupole_coupling_eQVzz/h_MHz": {"HSE06": 6.71, "DD-PBE0": 6.69, "r²SCAN": 6.55, "PBEsol": 6.59}, "η_in_HSE06": 0.03}, {"nucleus": "¹⁷O", "count": 1, "place_Å": "0.82 0.00 -2.77", "from_the_nearest_atom_with_the_most_spin_Å": 2.89, "neighbours": "4 Ga at 1.85 to 2.18 Å", "spin_on_each_atom": {"HSE06": 0.021, "DD-PBE0": 0.021, "r²SCAN": 0.023, "PBEsol": 0.027}, "spin_in_its_sphere_in_HSE06": {"s": 0.002, "p": 0.017}, "isotropic_a_MHz": {"HSE06": -15.4, "DD-PBE0": -15.5, "r²SCAN": -15.4, "PBEsol": -15.5}, "core's_part_of_a_in_HSE06_MHz": 2.65, "axial_b_MHz": {"HSE06": -3.74, "DD-PBE0": -3.7, "r²SCAN": -3.99, "PBEsol": -4.44}, "principal_values_in_HSE06_MHz": [-22.9, -11.9, -11.5], "axis_of_b_in_HSE06": "0.18 0.00 0.98", "quadrupole_coupling_eQVzz/h_MHz": {"HSE06": -2.38, "DD-PBE0": -2.38, "r²SCAN": -2.27, "PBEsol": -2.35}, "η_in_HSE06": 0.14}, {"nucleus": "⁶⁹Ga", "count": 2, "place_Å": "-2.43 -3.05 2.26", "from_the_nearest_atom_with_the_most_spin_Å": 4.51, "neighbours": "6 O at 1.94 to 2.08 Å", "spin_on_each_atom": {"HSE06": 0.003, "DD-PBE0": 0.003, "r²SCAN": 0.003, "PBEsol": 0.004}, "spin_in_its_sphere_in_HSE06": {"s": 0.001, "p": 0.002, "d": 0.001}, "isotropic_a_MHz": {"HSE06": 18.2, "DD-PBE0": 17.8, "r²SCAN": 21.9, "PBEsol": 26.9}, "axial_b_MHz": {"HSE06": 1.83, "DD-PBE0": 1.82, "r²SCAN": 2.0, "PBEsol": 2.18}, "principal_values_in_HSE06_MHz": [21.9, 16.5, 16.2], "axis_of_b_in_HSE06": "0.03 0.80 -0.60", "quadrupole_coupling_eQVzz/h_MHz": {"HSE06": 11.3, "DD-PBE0": 11.3, "r²SCAN": 10.9, "PBEsol": 10.9}, "η_in_HSE06": 0.08}], "agreement_between_methods": {"about": "Each is against HSE06. The overlap is 1 − Σ|s − s′|/Σ(|s| + |s′|) over all atoms, and is 1 where their spins are the same. The counts and the mean are over the shells above that have a principal value of 5 MHz or more in HSE06, and the mean is of the changes' sizes, in the principal value whose axis lies nearest to that of HSE06's largest. DD-PBE0 has nearly HSE06's share of exact exchange in this host, so their agreement is little test.", "DD-PBE0": {"overlap_of_the_atoms'_spins": 1.0, "shells_with_the_same_sign_of_a": "8 of 8", "same_strongest_shell": true, "mean_change_in_the_largest_principal_value_percent": 1}, "r²SCAN": {"overlap_of_the_atoms'_spins": 0.98, "shells_with_the_same_sign_of_a": "8 of 8", "same_strongest_shell": true, "mean_change_in_the_largest_principal_value_percent": 9}, "PBEsol": {"overlap_of_the_atoms'_spins": 0.93, "shells_with_the_same_sign_of_a": "8 of 8", "same_strongest_shell": true, "mean_change_in_the_largest_principal_value_percent": 15}}, "host_crystal": {"space_group": "C2/m", "primitive_cell_Å": ["0.0000 3.0398 0.0000", "-1.3888 0.0000 5.6410", "6.1283 -1.5199 0.0022"], "supercell_matrix": [[-2, -2, -1], [-4, 1, 0], [1, -1, -2]], "nearest_image_Å": 12.6}, "run_times": ["a rough start in PBEsol or PBEsol+U, an HSE06 relaxation, and the couplings in HSE06 and then in the three other methods, in VASP (170 atoms): 6,525 s on 32 vCPUs (AMD EPYC)."]}